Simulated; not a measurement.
{"formula": "ZnInAlO4", "space_group": "Cmcm", "property": "point defect", "of": {"defect": "Mn on Zn's site"}, "method": {"name": "r²SCAN supercell at one k-point, searched from several starting structures in PBEsol, corrected for its size, and set against HSE06's band edges", "program": "VASP 6.6.1, with our DFT code for the band edges and the permittivity, and pydefect 0.10.1 for the correction", "known_error": "Twenty-nine levels of Ti to Cu, nearly all in tetrahedral semiconductors, were 0.2 eV from measured ones on average, but both in gaps of over 3.5 eV were 0.8 too high; formation energies were 0.5 eV off for Schottky and Frenkel pairs, nearly all in halides, and a like calculation of neutral oxygen vacancies was 0.8 eV off."}, "notes": ["Charges from +3 to −1 were calculated, in a supercell of 84 atoms whose images lie 9.7 Å apart. There, at one mean-value k-point, away from Γ, VASP relaxed 29 defect structures with PBEsol, and then, with r²SCAN, the best at each charge that the defect held. A relaxation stops, often at its first step in the second functional, once it is predicted to gain under 4 meV more in the first or 8 meV in the second, and that gain is counted. One that runs out of steps may have up to 50 meV left. The size correction (after Kumagai and Oba) uses a static permittivity of 8.0 to 18.5 by axis.", "The remaining notes are on the crystal's structure and ground state.", "The gap of an oxide of Zn, Cd, In or tetravalent Sn in r²SCAN is often half the real one."], "caution": "Some of these results are doubtful; see the notes after them.", "values": {"host_band_gap_eV": 3.33, "stable_charges": [2, 1, 0], "further_charges_may_be_stable": true, "transition_levels": [{"charges": "+2/+1", "above_valence_band_eV": 0.5, "below_conduction_band_eV": 2.83}, {"charges": "+1/0", "above_valence_band_eV": 1.5, "below_conduction_band_eV": 1.83}], "formation_energy_with_fermi_level_at_valence_band_top_eV": {"+3": -1.75, "+2": -1.91, "+1": -1.41, "0": 0.1}, "formation_energy_with_fermi_level_in_mid_gap_eV": 0.1, "growth_for_these_energies": {"favours_the_defect": "most", "chemical_potentials_from_elements_at_0_K_eV": {"Mn": -0.77, "Zn": -0.21}, "in_equilibrium_with": ["the phases into which the crystal would decompose, in its place", "solid In₂O₃ from the Materials Project", "solid ZnO from the Materials Project", "solid InO from Alexandria", "solid Mn₃O₄"]}, "unpaired_electrons": {"+2": 3, "+1": 4, "0": 5}, "capture_of_a_carrier": {"charge_before": 1, "captures": "electron", "zero_phonon_line_eV": 1.83, "relaxation_energy_eV": 1.15, "mean_phonon_energy_meV": 72, "huang_rhys_factor": 16.1, "classical_barrier_to_nonradiative_capture_eV": 0.1, "emission_peak_if_radiative_eV": null, "emission_width_at_300_K_eV": null}}, "structure": {"cell": {"a": 5.771, "b": 8.797, "c": 6.348}, "sites": [["Zn", "4c", 0, 0.3353, 0.25], ["In", "4a", 0, 0, 0], ["Al", "4c", 0, 0.6494, 0.25], ["O", "8f", 0, 0.2409, 0.5213], ["O", "8g", 0.2355, 0.5143, 0.25]], "relaxed_in": "r²SCAN", "starting_structure": "a calculated one from the Alexandria database"}, "ground_state": {"method": "r²SCAN", "program": "our DFT code", "energy_above_hull_meV_per_atom": 92, "magnetic_order": "none"}, "notes_on_the_results": {"notes": ["Aligned by the mean electrostatic potential, HSE06's valence-band top lies 0.87 eV below r²SCAN's, and its conduction-band bottom 0.22 eV above r²SCAN's, whose gap is 2.24 eV with the supercell's settings. Unless it is said below, a deep level stays put while those edges move, so its depth changes by that edge's shift.", "At a charge of +2, with three unpaired electrons and 93% of the atoms' spin on one Mn, it has 4 O at 1.80 to 1.84 Å, where Zn had 4 O at 1.91 to 2.08 Å. At a charge of +1, with four unpaired electrons and 95% of the atoms' spin on one Mn, it has 4 O at 1.83 to 2.05 Å, where Zn had 4 O at 1.91 to 2.08 Å. At a charge of 0, with five unpaired electrons and 95% of the atoms' spin on one Mn, it has 4 O at 1.97 to 2.14 Å, where Zn had 4 O at 1.91 to 2.08 Å.", "These energies put the crystal 92 meV per atom above its competing phases of other formulas, so it is taken as level with them, which narrows the chemical potentials' range or fixes them.", "At a charge of +1 the defect can capture an electron from the conduction-band bottom, which frees 1.83 eV. The atoms then move, by 1.8 amu^½ Å in mass-weighted distance, and give 1.15 eV to phonons, so the emission peaks at 0.68 eV. Of that relaxation, 0.35 eV is the correction for the cell's size, mostly for the ions' polarisation beyond it. The motion and its forces are only those within the cell. By the forces that set off that motion, the phonons' mean energy is 72 meV, and so the Huang–Rhys factor is 16. That makes the band 0.68 eV wide at half its height in the cold, and 0.72 eV at 300 K. The two states' parabolas cross 0.10 eV up, which is the classical barrier to capture without light. Any error in HSE06's gap passes into these energies. Stiff modes rule the phonons' mean energy, so the Huang–Rhys factor is a lower bound. This isn't the light of a transition within Mn's own d or f shells, which wasn't calculated. By these energies so much of what the capture frees goes to phonons that it would hardly give light, so its peak and width are only for information. In our tests in GaN, this method's emission peaks were 0.15 to 0.9 eV too low.", "Where Mn has a partly filled d or f shell, its levels are less sure, since r²SCAN misplaces such a shell. At a charge of +3 a state with four unpaired electrons lay lowest in PBEsol, but had some of its charge in a band. So the one that was kept, with two unpaired electrons, may be an excited state, and that charge more stable than it seems.", "With the Fermi level at the valence-band top, the formation energy is 8.38 eV at a charge of −1. By these runs that charge is never stable, and in a larger cell the defect may not keep it.", "O₂ is taken as no richer than at 1000 K and 1 bar, and all else is at 0 K. Elemental Mn is taken as antiferromagnetic, body-centred cubic δ-Mn. That came out below α-Mn, the real form at room temperature, in the collinear magnetic orders that we calculated. With the Fermi level less than 1.41 eV above the valence-band top its energy is below zero, so it would form until it had pushed the Fermi level back. No growth is in equilibrium with so unstable a crystal. Its own atoms' chemical potentials are on average 0.09 eV higher than those that are used, and one element's may be many times that, which would shift the formation energies, but not the levels.", "At a charge of +3, where it isn't stable, the last carriers may be the band's own, which only so small a cell holds near the defect. The size correction reaches 1.6 eV, so the energy at a charge of +3 is less sure. The level (+2/+1) lies inside r²SCAN's own valence band, and would leave the gap if it moved with that edge to HSE06's. By this method, the last hole at a charge of +2 is bound hardly more deeply, if at all, than one that traps itself in the perfect crystal, which gains 0.55 eV with its self-interaction avoided. So it may belong or pass to the host, and that charge may not be stable. Only the nearest neighbours are listed, so longer bonds may be left out. HSE06 often makes so wide a gap too narrow, by a few tenths of an eV or, in the widest, by over 2 eV, so levels may lie further from one edge or both than is given, and one just inside the true gap may be missed. The edges' error also passes into the formation energies of charged states, and of those with a shallow or localised carrier."]}, "run_times": {"this_property": ["Our DFT code, r²SCAN single point (14 atoms, 60 k-points): 17 s on 4 vCPUs (Intel Xeon).", "Our DFT code, HSE06 single point (14 atoms, 64 k-points): 25 s on 16 vCPUs (AMD EPYC).", "Our DFT code, r²SCAN single point with band energies (14 atoms, 180 k-points, bands at 4 k-points): 10 s on 4 vCPUs (Intel Xeon 6975P-C).", "Our DFT code, r²SCAN DFPT Γ-point phonons, permittivity and Born charges with their ground state (14 atoms, 90 k-points, further k-points of its own for the field's response): 3.3 min on 4 vCPUs (Intel Xeon Platinum 8375C).", "pydefect, finite-size charge corrections, 31 runs: 2 to 4 s each on 4 vCPUs, summing to 89 s.", "Its runs, timed or not, include those on the perfect crystal, and any on an element, but not those behind its hull of competing phases."]}}